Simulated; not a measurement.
{"formula": "ThMgAsN", "space_group": "R-3m", "property": "refractive index and optical absorption", "method": {"name": "r²SCAN by independent particles, moved to HSE06's gap, without excitons, local fields, phonons or spin–orbit coupling", "program": "dft", "known_error": "In our tests on 54 crystals with direct gaps over 1.2 eV, it missed the refractive index measured below the gap by 3% on average, while Abbe numbers were about a quarter too high, and absorption near the edge was often only half the measured."}, "notes": ["The onsets share the error of HSE06's gap. In our tests on 150 semiconductors to which it gave 1 to 4 eV, HSE06 missed the measured gap by 0.3 eV on average, and was up to about 1 eV too narrow in ionic ones.", "The remaining notes are on the crystal's structure and ground state.", "The gap in r²SCAN is typically 20 to 30% too narrow, by our tests."], "caution": "Some of these results are doubtful; see the notes after them.", "structure": {"cell": {"a": 4.171, "c": 32.358}, "sites": [["Th", "6c", 0, 0, 0.1227], ["Mg", "6c", 0, 0, 0.3035], ["As", "6c", 0, 0, 0.3889], ["N", "6c", 0, 0, 0.1943]], "relaxed_in": "r²SCAN", "starting_structure": "a calculated one from the Alexandria database"}, "values": {"refractive_index_at_long_wavelengths": 2.83, "electronic_permittivity": 8.02, "refractive_index_at_589_nm": 3.11, "refractive_index_at_589_nm_by_polarisation": {"across c": 3.01, "along c": 3.31}, "birefringence_at_long_wavelengths": 0.181, "birefringence_at_589_nm": 0.309, "abbe_number": null, "onset_of_direct_absorption_at_1_per_μm_eV": 2.19, "onset_above_band_gap_eV": 0.16, "onset_of_direct_absorption_at_10_per_μm_eV": 3.39, "direct_absorption_at_589_nm_per_μm": 0, "efficiency_of_an_ideal_solar_cell_0.5_μm_thick_by_direct_absorption_percent": 14.1}, "ground_state": {"method": "r²SCAN", "program": "dft", "energy_above_hull_meV_per_atom": 0, "magnetic_order": "none"}, "notes_on_the_results": {"notes": ["Every transition is moved up by 0.44 eV, which makes the least direct gap 2.15 eV, as in HSE06. The band gap in HSE06 is 2.03 eV, and without phonons nothing is absorbed between the two.", "The transition across r²SCAN's least direct gap, at Γ, is allowed: its Kane energy 2|p|²/m is 1.03 eV, as a mean over polarisations (0.00 across c and 3.1 along c).", "Some polarisation reaches 1 per μm at 2.15 eV, and at 2.63 eV all of them do, a spread of 0.48 eV. By axis, it is first reached at 2.63 eV across c and 2.15 eV along c.", "Up to 9 eV, the mean ε₂, smoothed by 0.1 eV, has a peak of 17 at 4.5 eV.", "The mean index rises by 0.2052 from 656 to 486 nm, for an Abbe number of 10.3, which doesn't count, since the crystal absorbs at or near those wavelengths.", "Sunlight (AM1.5G) offers 13.8 mA/cm² above the band gap of 2.03 eV, of which a film 500 nm thick on a mirror, with no reflection at its front, absorbs 8.9 by direct transitions. With only the radiative loss of a perfect absorber with that gap, a film's efficiency would be 14.1%.", "Spin–orbit coupling, which is left out, narrows the least direct gap by 0.10 eV, and may move the onsets by as much. The absorption at 589 nm could then be much stronger."]}, "run_times": {"this_property": ["HSE06 single point with band energies (8 atoms, 64 k-points, bands at 3 k-points): 15 s on 16 vCPUs (Intel Xeon).", "r²SCAN single point with independent-particle optics (8 atoms, 98 k-points, 98 bands, k·p interpolation between the k-points): 55 s on 4 vCPUs (Intel Xeon).", "r²SCAN single point with independent-particle optics (8 atoms, 98 k-points, 1 k-point for the optics, 38 empty bands): 14 s on 4 vCPUs (Intel Xeon).", "Together these used 8.6 vCPU-minutes."]}}